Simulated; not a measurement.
{"formula": "LiInMo3O8", "space_group": "P3m1", "property": "point defect", "of": {"defect": "Mo on In's site"}, "method": {"name": "r²SCAN supercell at one k-point, searched from several starting structures in PBEsol, corrected for its size, and set against HSE06's band edges", "program": "VASP 6.6.1, with our DFT code for the band edges and the permittivity, and pydefect 0.10.1 for the correction"}, "notes": ["Charges from +2 to −3 were calculated, in a supercell of 78 atoms whose images lie 9.9 Å apart. There, at one mean-value k-point, away from Γ, VASP relaxed 23 defect structures with PBEsol, and then, with r²SCAN, the best at each charge that the defect held. A relaxation stops, often at its first step in the second functional, once it is predicted to gain under 4 meV more in the first or 8 meV in the second, and that gain is counted. One that runs out of steps may have up to 50 meV left. The size correction (after Kumagai and Oba) uses a static permittivity of 8.5 to 16.1 by axis.", "Where Mo has a partly filled d or f shell, its levels are less sure, since r²SCAN misplaces such a shell.", "Each charge's spin was chosen at a k-point that splits degenerate levels, and in PBEsol unless another came close there, so a higher one may be the true one. Only the nearest neighbours are listed, so longer bonds may be left out. In such a compound of Mo, HSE06's gap may be too wide as well as too narrow, and the levels' depths err with it. The edges' error also passes into the formation energies of charged states, and of those with a shallow or localised carrier.", "The remaining notes are on the crystal's structure and ground state.", "The gap in r²SCAN is typically 20 to 30% too narrow, by our tests."], "caution": "Some of these results are doubtful; see the notes after them.", "structure": {"cell": {"a": 5.737, "c": 5.02}, "sites": [["Li", "1a", 0, 0, 0], ["In", "1b", "1/3", "2/3", 0.0331], ["Mo", "3d", 0.813, 0.187, 0.555], ["O", "1a", 0, 0, 0.3604], ["O", "1c", "2/3", "1/3", 0.8352], ["O", "3d", 0.1587, 0.8413, 0.7795], ["O", "3d", 0.5007, 0.4993, 0.3174]], "relaxed_in": "r²SCAN", "starting_structure": "a calculated one from the Materials Project"}, "values": {"host_band_gap_eV": 2.68, "stable_charges": [2, 1, 0], "further_charges_may_be_stable": true, "transition_levels": [{"charges": "+2/+1", "above_valence_band_eV": 0.66, "below_conduction_band_eV": 2.02}, {"charges": "+1/0", "above_valence_band_eV": 1.12, "below_conduction_band_eV": 1.57}], "formation_energy_with_fermi_level_at_valence_band_top_eV": {"+2": -1.82, "+1": -1.15, "0": -0.04}, "formation_energy_with_fermi_level_in_mid_gap_eV": -0.04, "growth_for_these_energies": {"favours_the_defect": "most", "chemical_potentials_from_elements_at_0_K_eV": {"Mo": -0.16, "In": -0.44}, "in_equilibrium_with": ["solid MoO₂ from the Materials Project", "solid Li₁₁Mo₁₂O₂₄ from the Materials Project"]}, "opposite_growth": {"chemical_potentials_from_elements_at_0_K_eV": {"Mo": -2.12, "In": -1.42}, "in_equilibrium_with": ["solid In₂O₃ from the Materials Project", "solid Li₂MoO₄ from the Materials Project", "solid LiInMo₂O₈ from the Materials Project"], "adds_to_formation_energy_eV": 0.98}, "unpaired_electrons": {"+2": 1, "+1": 2, "0": 3}, "capture_of_a_carrier": {"charge_before": 1, "captures": "electron", "zero_phonon_line_eV": 1.57, "relaxation_energy_eV": 0.3, "mean_phonon_energy_meV": 68, "huang_rhys_factor": 4.4, "classical_barrier_to_nonradiative_capture_eV": 1.35, "emission_peak_if_radiative_eV": 1.27, "emission_width_at_300_K_eV": 0.36}}, "ground_state": {"method": "r²SCAN", "program": "our DFT code", "energy_above_hull_meV_per_atom": 0, "magnetic_order": "none"}, "notes_on_the_results": {"notes": ["Aligned by the mean electrostatic potential, HSE06's valence-band top lies 0.56 eV below r²SCAN's, and its conduction-band bottom 0.39 eV above r²SCAN's, whose gap is 1.73 eV with the supercell's settings. Unless it is said below, a deep level stays put while those edges move, so its depth changes by that edge's shift.", "At a charge of +1, with two unpaired electrons and 82% of the atoms' spin on one Mo, it has 6 O at 2.04 to 2.09 Å, where In had 6 O at 2.15 to 2.19 Å. At a charge of 0, with three unpaired electrons and 76% of the atoms' spin on one Mo, it has 6 O at 2.11 Å, where In had 6 O at 2.15 to 2.19 Å. At a charge of +2, with one unpaired electron and 79% of the atoms' spin on one Mo, it has 6 O at 1.91 to 2.07 Å, where In had 6 O at 2.15 to 2.19 Å. At a charge of −3, it has 6 O at 1.99 to 2.14 Å, where In had 6 O at 2.15 to 2.19 Å.", "At a charge of +1 the defect can capture an electron from the conduction-band bottom, which frees 1.57 eV. The atoms then move, by 0.8 amu^½ Å in mass-weighted distance, and give 0.30 eV to phonons, so the emission peaks at 1.27 eV. Of that relaxation, 0.11 eV is the correction for the cell's size, mostly for the ions' polarisation beyond it. The motion and its forces are only those within the cell. By the forces that set off that motion, the phonons' mean energy is 68 meV, and so the Huang–Rhys factor is 4.4. That makes the band 0.33 eV wide at half its height in the cold, and 0.36 eV at 300 K. The two states' parabolas cross 1.4 eV up, which is the classical barrier to capture without light. Any error in HSE06's gap passes into these energies. Stiff modes rule the phonons' mean energy, so the Huang–Rhys factor is a lower bound. This isn't the light of a transition within Mo's own d or f shells, which wasn't calculated. The electron is taken from its band's edge, though by this method it first traps itself in this crystal, by 0.31 eV, which would lower the zero-phonon line by as much. In our tests in GaN, this method's emission peaks were 0.15 to 0.9 eV too low.", "At a charge of −3, but for the move of the conduction-band bottom to HSE06's, electrons are bound hardly more deeply than in the perfect crystal, if at all, and may lie on the host. So that charge isn't counted. The charge −1 misses being stable by 0.03 eV. But its electron is taken to move with the conduction-band bottom from r²SCAN to HSE06, which adds 0.39 eV, while those at −3 aren't, in much the same structure. So it may be stable, and its energy and levels aren't settled. Whether a charge more negative than 0 is stable isn't known, since that turns on an energy that this method can't give.", "These numbers aren't settled, and are only for information. With the Fermi level at the valence-band top, the formation energy came out at 2.59 eV at a charge of −1, 5.41 eV at −2 and 7.78 eV at −3. Counted from the valence-band top, the runs put the level (0/−3) at 2.61 eV.", "O₂ is taken as no richer than at 1000 K and 1 bar, and all else is at 0 K. With the Fermi level less than 1.15 eV above the valence-band top its energy is below zero, so it would form until it had pushed the Fermi level back. When neutral it costs about nothing, so it mixes freely with the host."], "on_the_method": {"known_error": "This sort of defect wasn't checked systematically, but donors' levels deeper than 0.1 eV were 0.4 eV from measured ones on average, and anion vacancies' 0.6 eV; formation energies were 0.5 eV off for Schottky and Frenkel pairs, nearly all in halides, and a like calculation of neutral oxygen vacancies was 0.8 eV off."}}, "run_times": {"this_property": ["Our DFT code, r²SCAN single point (13 atoms, 80 k-points): 7 s on 4 vCPUs (Intel Xeon).", "Our DFT code, HSE06 single point with band energies (13 atoms, 80 k-points, bands at 2 k-points): 38 s on 16 vCPUs (Intel Xeon).", "Our DFT code, r²SCAN single point with band energies (13 atoms, 150 k-points, bands at 4 k-points): 11 s on 4 vCPUs (Intel Xeon).", "Our DFT code, r²SCAN DFPT Γ-point phonons, permittivity and Born charges with their ground state (13 atoms, 150 k-points, further k-points of its own for the field's response): 49 s on 16 vCPUs (Intel Xeon).", "pydefect, finite-size charge corrections, 26 runs: 2 to 3 s each on 4 vCPUs, summing to 61 s.", "Its runs, timed or not, include those on the perfect crystal, and any on an element, but not those behind its hull of competing phases."]}}